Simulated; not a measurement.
{"formula": "MnNi4Ga3", "space_group": "R-3m", "property": "electric field gradients and quadrupole couplings", "method": {"name": "r²SCAN", "program": "our DFT code", "known_error": "In our tests on 74 crystals, none a known magnet or with a U, 83 quadrupole couplings lay typically 10% from the measured ones, but small ones can be far off, and in four salts with nearly degenerate d orbitals Fe's Mössbauer splittings were mostly 1.6 to 3 times too large."}, "notes": ["The gradients are for atoms at rest. Vzz is the tensor's principal value of largest size. A coupling is the size of eQVzz/h, for the isotope's tabulated quadrupole moment Q (Stone, IAEA, INDC(NDS)-0833, 2021). A site's number counts its element's sites in the structure's order.", "The gradients are those of the magnetic state, whose order, uneven filling of the orbitals or slight distortion can give a site a gradient or an asymmetry that the structure's symmetry forbids. Where it makes a site's atoms differ, the largest is given. An NQR line leaves out the hyperfine field of that order, which would split it.", "The remaining notes are on the crystal's structure and ground state.", "r²SCAN can give a metal moments that are too large, or that the real one lacks, and can choose the wrong order."], "caution": "Some of these results are doubtful; see the notes after them.", "values": {"sites": {"Mn": {"Vzz_1e21_V_per_m2": 0.11, "asymmetry": 0.0, "isotope": "55Mn", "quadrupole_coupling_size_MHz": 0.892, "highest_NQR_line_MHz": 0.268}, "Ni1": {"Vzz_1e21_V_per_m2": -0.28, "asymmetry": 0.0, "isotope": "61Ni", "quadrupole_coupling_size_MHz": 1.09, "highest_NQR_line_MHz": 0.546}, "Ni2": {"Vzz_1e21_V_per_m2": 1.19, "asymmetry": 0.0, "isotope": "61Ni", "quadrupole_coupling_size_MHz": 4.66, "highest_NQR_line_MHz": 2.33}, "Ga1": {"Vzz_1e21_V_per_m2": 0.62, "asymmetry": 0.0, "Vzz_axis": "along c (towards a neighbouring Ni)", "isotope": "69Ga", "quadrupole_coupling_size_MHz": 2.56, "highest_NQR_line_MHz": 1.28}, "Ga2": {"Vzz_1e21_V_per_m2": 0.83, "asymmetry": 0.0, "Vzz_axis": "along c (towards a neighbouring Ni)", "isotope": "69Ga", "quadrupole_coupling_size_MHz": 3.43, "highest_NQR_line_MHz": 1.71}}}, "structure": {"cell": {"a": 4.072, "c": 20.029}, "sites": [["Mn", "3a", 0, 0, 0], ["Ni", "6c", 0, 0, 0.1276], ["Ni", "6c", 0, 0, 0.3776], ["Ga", "3b", 0, 0, 0.5], ["Ga", "6c", 0, 0, 0.2536]], "relaxed_in": "r²SCAN", "starting_structure": "a calculated one from the Alexandria database"}, "ground_state": {"method": "r²SCAN", "program": "our DFT code", "energy_above_hull_meV_per_atom": 26, "magnetic_order": "ferromagnetic"}, "notes_on_the_results": {"notes": ["By Löwdin's projections, Ga1's p orbital along the axis of Vzz holds 0.81 electrons, and the two across it 0.83 each on average; Ga2's p orbital along the axis of Vzz holds 0.89 electrons, and the two across it 0.91 each on average. These counts move charge from anions to cations, so they compare only between sites with like neighbours, and to about 0.03 electron. In our tests an imbalance of under 0.2 electron followed the gradient poorly.", "The gradient at Ni1 and Ni2 is less sure than the known error says. In our repeats of gradients over 0.3 × 10²¹ V/m² that passed our other checks, our DFT code's and VASP's sizes differed by over a quarter at 17 of 48 sites of Ni and 12 of 44 of Ir, against 4% of all others.", "At Mn, Ni1 and Ni2, a coarser mesh of k-points may change the gradient by up to a quarter, or by 0.04 × 10²¹ V/m² where it is small."]}, "run_times": {"this_property": ["Our DFT code, r²SCAN single point with electric field gradients, 2 runs (8 atoms, spin-polarised): 50 s (2,048 k-points) and 77 s (4,000 k-points) on 16 vCPUs (AMD EPYC).", "Our DFT code, r²SCAN single point (8 atoms, 864 k-points, spin-polarised): 87 s on 4 vCPUs (AMD EPYC).", "Together these used 40 vCPU-minutes."]}}